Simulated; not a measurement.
{"formula": "Li2PtGa2", "space_group": "R-3m", "property": "optical response and colour of a metal", "method": {"name": "r²SCAN", "program": "dft", "known_error": "In our tests on 21 metals, its reflectance near 633 nm missed the measured one by 4 percentage points in the median, but by 19 to 28 in copper, TiN and AuAl₂, and in an earlier test by 38 in VN."}, "notes": ["The spectrum is that of independent particles, without local fields or spin–orbit coupling. The free electrons' damping isn't calculated, but taken as 0.1 eV. The transitions between bands are smeared by 0.1 eV, and their lifetimes, which would smooth peaks and dips, are left out.", "A reflectance is a flat surface's at normal incidence, and the colour is that of its mirror reflection in daylight. They and ε are means over polarisations. The film is free-standing and has that mean ε, and the sunlight is AM1.5G. The sphere is far smaller than the wavelength, and a value for a range is a mean over photon energy.", "The lowest plasmon is taken as the first energy at which ε₁ rises through zero with an ε₂ under 2, or under 5 if that zero is sharp. The strongest peak of energy loss can lie far higher. Over 8 eV ε₁ often grazes zero, so the plasmon can be many eV wide, and another zero could have counted. Its energy hasn't been tested against measurement."], "values": {"unscreened_plasma_energy_of_free_electrons_eV": 7.1, "least_unscreened_plasma_energy_over_polarisations_eV": 5.61, "polarisation_of_plasmon_and_onset": "across c", "lowest_plasmon_eV": 14.77, "interband_onset_eV": null, "reflectance_percent": {"450 nm": 44, "550 nm": 62, "633 nm": 61, "650 nm": 62}, "permittivity_at_633_nm": {"ε1": -8.5, "ε2": 15}, "interband_ε2": {"0.5 eV": 22, "0.75 eV": 16, "1 eV": 11, "1.25 eV": 17, "1.5 eV": 15, "2 eV": 14, "3 eV": 8.4, "5 eV": 7.6}, "plasmonic_quality_−ε1/ε2_at_633_nm": 0.57, "colour_CIELAB": {"L*": 82, "a*": -2, "b*": 14, "C*": 14}, "sunlight_absorbed_by_an_opaque_piece_percent": 33, "daylight_through_a_10_nm_film_percent": 36, "width_of_hyperbolic_range_eV": 0.0, "absorption_of_a_small_sphere_in_water_um2_per_um3": {"400 to 700 nm": 24, "700 to 1350 nm": 5.5}, "mean_interband_ε2_from_800_to_2500_nm": 16}, "structure": {"cell": {"a": 4.246, "c": 13.512}, "sites": [["Li", "6c", 0, 0, 0.1989], ["Pt", "3a", 0, 0, 0], ["Ga", "6c", 0, 0, 0.3972]], "relaxed_in": "r²SCAN", "starting_structure": "a calculated one from the Alexandria database"}, "ground_state": {"method": "r²SCAN", "program": "dft", "energy_above_hull_meV_per_atom": 0, "magnetic_order": "none"}, "notes_on_the_results": {"notes": ["The free electrons' plasma energy is 7.10 eV (7.7 across c and 5.6 along c). The plasmon is given for light polarised across c, where the crystal conducts best. With the transitions between bands, the lowest plasmon lies at 14.77 eV, where that polarisation's ε₁ rises through zero and ε₂, with the free electrons' part, is 0.73.", "Up to 8 eV, the mean ε₂ of the transitions between bands has local peaks of 22 at 0.6 eV, 18 at 1.3 eV and 9.3 at 4.0 eV. For light polarised across c, the ε₂ of the transitions between bands is already over 1 at 0.3 eV, the lowest energy that is looked at, so no onset is given. A clear window, in which it stays under 1 just above the plasmon, is looked for only where the plasmon lies under 5 eV.", "At 633 nm, by axis, ε is −11 + 17i across c and −3.9 + 9.4i along c. Depending on the polarisation, it reflects 66% across c and 52% along c, a contrast of 14 points.", "The absorption of a small sphere of it in water has no strong, clear peak between 0.5 and 5 eV, but rises to 66 μm² per μm³ by 5 eV. The sphere's plasmon needs ε₁ near −3.5 and a small ε₂.", "From 2.51 eV to 4.09 eV, ε₁ is negative for one polarisation and positive for another. But to count as hyperbolic it has to be larger in size than ε₂ in both, and no such range is 0.05 eV wide. Within that stretch it comes nearest at 3.18 eV, where ε is −3.0 + 7.6i across c and 3.4 + 8.6i along c."]}, "run_times": {"this_property": ["r²SCAN single point with independent-particle optics (5 atoms, 800 k-points, 54 bands, k·p interpolation between the k-points): 58 s on 4 vCPUs (Intel Xeon)."]}}